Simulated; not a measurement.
{"formula": "ZrW2O8", "space_group": "P2_13", "property": "band gap", "method": {"name": "HSE06, without phonons or spin–orbit coupling, but for the values that name the coupling", "program": "dft", "known_error": "In our tests on 35 oxides of early transition metals to which it gave over 4 eV, HSE06's gap was always wider than the measured one, mostly an edge of absorption, by 1.0 eV on average."}, "notes": ["HSE06's band edges were sought on its k-mesh, at points where the ground state's bands lie at or near their edges, and where its own levels pointed to a narrower gap. So a place that symmetry doesn't fix is usually taken from those bands, and is only rough.", "Coordinates of k are in the reciprocal axes of the conventional cell."], "caution": "The crystal's structure or ground state is in some doubt; see the notes after the results.", "structure": {"cell": {"a": 9.209}, "sites": [["Zr", "4a", 0.2516, 0.2516, 0.2516], ["W", "4a", 0.5913, 0.5913, 0.5913], ["W", "4a", 0.8497, 0.8497, 0.8497], ["O", "4a", 0.484, 0.484, 0.484], ["O", "4a", 0.7409, 0.7409, 0.7409], ["O", "12b", 0.036, 0.8064, 0.8166], ["O", "12b", 0.0441, 0.3035, 0.188]], "relaxed_in": "r²SCAN", "starting_structure": "a measured one from the Crystallography Open Database"}, "values": {"band_gap_eV": 5.2, "gap_type": "indirect", "valence_top_at": "R", "conduction_bottom_at": "near k = (0.43, 0, 0)", "least_direct_gap_eV": 5.27, "least_direct_gap_at": "near k = (0.43, 0, 0)", "band_gap_with_spin_orbit_eV": 5.16}, "measured": ["The measured optical gap is 4 eV, at an unstated temperature, taken here to be of the form with space group P2_13 (quoted by Li et al., arXiv:1601.00828, 2016).", "A measured optical gap includes the effect of vibrations, which usually narrow it, by as much as 1 eV in the widest gaps. The exciton's binding lowers it too, and only some calculations include that. It can lie above a calculated one where the gap is indirect or forbidden, or where it is read from a Tauc plot, which depends on the kind of transition that is assumed.", "Measured: band gap 4.0 eV.", "Measured: band gap 4.0 eV (powder).", "Measured: optical gap 4.0 eV (at an unstated temperature)."], "ground_state": {"method": "r²SCAN", "program": "dft", "energy_above_hull_meV_per_atom": 47, "band_gap_eV": 4.16, "band_gap_with_spin_orbit_eV": 4.12, "magnetic_order": "none"}, "notes_on_the_results": {"notes": ["HSE06 with spin–orbit coupling gave no result. By the plan of the DFT code, the quick way to the hybrid's levels with spin–orbit coupling needs more memory than this cell's run had here, and no run with more gave a result. Another build or program may need far less.", "The gap with spin–orbit coupling is HSE06's, less the 0.04 eV that the coupling takes from the gap in r²SCAN on this structure.", "The remaining notes are on the crystal's structure and ground state.", "Another structure of this formula, one built by analogy with a form of ZrMo₂O₈, in space group C2/m, lies 5 meV per atom below the crystal."]}, "run_times": {"this_property": ["HSE06 single point with band energies, 2 runs (44 atoms, 2×2×2 k-mesh): 1.9 min (bands at 1 k-point) and 2.2 min (bands at 2 k-points) on 16 vCPUs (AMD EPYC).", "The DFT code, check of an input that wasn't run, unfinished: 28 s on 32 vCPUs (AMD EPYC).", "r²SCAN+SOC single point with band energies (44 atoms, 3×3×3 k-mesh, with a search for the band edges): 81 min on 16 vCPUs (AMD EPYC).", "Together these used 23 vCPU-hours.", "Of these, the runs added for a study of the band edges with spin–orbit coupling used 21 vCPU-hours."]}}